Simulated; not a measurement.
{"formula": "Sc2NiPt", "space_group": "Fm-3m", "property": "orbital make-up of the electronic states", "method": {"name": "r²SCAN, with Löwdin's projections of the states", "program": "our DFT code", "known_error": "In our tests on 61 crystals, our DFT code and VASP agreed within 0.05 eV on a centre and 1 point on a share nine times in ten, but another choice of orbitals often changes a share by 10 to 60% of itself, and typically moves a centre by 0.1 eV, or by 0.3 for an early metal's d and 0.7 for a metal's p."}, "notes": ["Our DFT code projects the states on free atoms' orbitals, made orthogonal by Löwdin's method, and our own script averages over energy, so counts and shares are approximate.", "A shell's centre is the mean energy of the middle 80% of its filled states, over all its element's atoms, and its marks are the means around their 10% and 90% points. Its count includes its share of the bonds, so a formally empty shell has one too.", "Energies are from the Fermi level, and states are counted down to −12 eV, or −17 for Sc 3d. A shell may have gaps between its marks, so its centre is a mean and needn't be a level. Weight in a distant band can pull a mark far out, and the centre too.", "Densities of states are of both spins, and are converged to about 5%, except beside narrow peaks and in dips. Those at the Fermi level are averaged over about 0.1 eV, so beside a steep edge they take in its tail.", "The rest of the states lies in shells that aren't named, such as most elements' outer s, or in no orbital, as between the atoms. Most metals' empty p shells aren't projected on, so their neighbours' counts and shares take in part of that weight.", "The d shell of Sc is wide enough to take in part of the neighbours' states, so its weight in the filled states and at the Fermi level can be too high.", "These states are calculated without spin–orbit coupling, which would split Pt 5d."], "values": {"filled_shells": {"Sc 3d": {"electrons_per_atom": 1.9, "centre_eV": -2.66, "lower_mark_eV": -4.8, "upper_mark_eV": -0.4}, "Ni 3d": {"electrons_per_atom": 8.9, "centre_eV": -1.86, "lower_mark_eV": -2.6, "upper_mark_eV": -1.1}, "Pt 5d": {"electrons_per_atom": 9.0, "centre_eV": -4.15, "lower_mark_eV": -4.7, "upper_mark_eV": -2.9}}, "states_at_the_fermi_level_per_eV_per_atom": 0.61, "mean_states_per_eV_per_atom_in_ranges_from_the_fermi_level": {"−1.5 to 0 eV": 0.56, "−0.3 to 0 eV": 0.6, "0 to 0.3 eV": 0.63, "0 to 1.5 eV": 0.95}, "shares_at_the_fermi_level_percent": {"Sc 3d": 42, "Ni 3d": 23, "Pt 5d": 8, "the rest": 27}, "states_at_the_fermi_level_per_eV_per_atom_of_its_element": {"Sc 3d": 0.51, "Ni 3d": 0.56, "Pt 5d": 0.21}}, "structure": {"cell": {"a": 6.444}, "sites": [["Sc", "8c", 0.25, 0.25, 0.25], ["Ni", "4a", 0, 0, 0], ["Pt", "4b", 0.5, 0.5, 0.5]], "relaxed_in": "r²SCAN", "starting_structure": "a calculated one from the Open Quantum Materials Database"}, "ground_state": {"method": "r²SCAN", "program": "our DFT code", "energy_above_hull_meV_per_atom": 0, "magnetic_order": "none"}, "notes_on_the_results": {"notes": ["Within 1.5 eV of the Fermi level the density of states, per eV and atom and averaged over about 0.1 eV, is highest (1.53) at the upper end of that range. Within 1.5 eV of the Fermi level it is lowest (0.36) at −1.00 eV."]}, "run_times": {"this_property": ["Our DFT code, r²SCAN single point with density of states (4 atoms, 10×10×10 k-mesh, 18×18×18 k-mesh for the density of states): 11 s on 4 vCPUs (AMD EPYC)."]}}